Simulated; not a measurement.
{"formula": "Ni3P", "space_group": "I-4", "property": "relaxed structure and ground state", "method": {"name": "r²SCAN-L", "program": "VASP 6.6.1", "in_general": "The crystal is relaxed with density functional theory in VASP, a plane-wave PAW code, using r²SCAN-L, a meta-GGA functional that takes the density's Laplacian in place of the orbitals' kinetic energy, with spin. DFT starts from a learned potential's guess (PET-MAD or PET-OMat) where that lies near the starting structure, and from the starting structure too where the guess goes far. A few collinear magnetic orders are tried wherever a moment survives, and the relaxation keeps the starting symmetry unless such an order lowers it. All this is at 0 K, for perfectly ordered crystals, without zero-point energy, spin–orbit coupling, a Hubbard U or long-range dispersion forces. VASP gives the energies, forces and stresses, and our own optimiser moves the atoms and the cell, with the stress corrected for the finite cutoff. With moments it converges badly in VASP at these settings. In our tests on 16 small magnets a tenth of its runs failed, and only four crystals had a result after four or more hours on 16 CPUs. Four elements that it doesn't take here converged in it to energies that seem too low by over 0.1 eV per atom, and a compound could do the same.", "caveats": ["In our tests this functional took one or more elements, which it isn't run on, to energies that seem too low by over 0.1 eV per atom. A compound could do the same."]}, "structure": {"cell": {"a": 8.939, "c": 4.368}, "sites": [["Ni", "8g", 0.0329, 0.1348, 0.2256], ["Ni", "8g", 0.0768, 0.6118, 0.0093], ["Ni", "8g", 0.1674, 0.7204, 0.4953], ["P", "8g", 0.0487, 0.2148, 0.7306]], "relaxed_in": "r²SCAN-L", "starting_structure": "a measured one from the Crystallography Open Database", "before_relaxation": {"space_group": "I-4", "cell": {"a": 8.95, "c": 4.385}, "sites": [["Ni", "8g", 0.031, 0.1349, 0.222], ["Ni", "8g", 0.0783, 0.6132, 0.002], ["Ni", "8g", 0.1677, 0.7201, 0.5], ["P", "8g", 0.0458, 0.2131, 0.73]]}}, "values": {"volume_Å3_per_atom": 10.91, "density_g_per_cm3": 7.88, "formation_energy_eV_per_atom": -0.367, "band_gap_eV": 0.0, "magnetic_order": "none"}, "measured": ["Measured at an unlisted temperature: a = 8.950 Å and c = 4.385 Å (Skála and Drábek, Mineralogical Magazine, 2003; COD 9011823). The relaxed volume is 0.6% smaller. In the measured cell, the relaxed fractional coordinates put every atom within 0.04 Å of its measured place."], "notes_on_the_results": {"notes": ["Relaxed Ni₃P: space group I-4, 16 atoms in the primitive cell, 10.91 Å³ per atom, 7.88 g/cm³", "Neighbours: Ni1 has 4 P (1 at 2.28, 2 at 2.32 and 1 at 2.35 Å) and 7 Ni at 2.48 to 2.64 Å. Ni2 has 2 P at 2.21 and 2.27 Å and 12 Ni at 2.42 to 2.91 Å. Ni3 has 3 P (1 at 2.21, 1 at 2.26 and 1 at 2.33 Å) and 10 Ni at 2.47 to 2.81 Å. P has 9 Ni at 2.21 to 2.35 Å.", "Formation energy: −0.367 eV per atom, from ferromagnetic fcc Ni (space group Fm-3m) and black P (space group Cmce; measured enthalpies usually start from red P or else from white P, which lies higher).", "Magnetism: no moments. No lower state came from starting with parallel or opposed spins.", "Band gap (r²SCAN-L): none, so it is a metal. The density of states at the Fermi level, averaged over about 0.1 eV, is 0.59 per eV per atom."]}, "run_times": {"this_calculation": ["VASP, r²SCAN-L single point (16 atoms, 24 k-points, spin-polarised, light settings): 5.1 min on 4 vCPUs (Intel Xeon).", "VASP, r²SCAN-L single point, 9 runs: from 4.2 min (16 atoms, 160 k-points, light settings) to 24 min (32 atoms, 80 k-points, spin-polarised, light settings) on 16 vCPUs, summing to 84 min.", "VASP, r²SCAN-L single point, 2 runs (32 atoms, 96 k-points, spin-polarised, light settings): 39 to 63 min each on 32 vCPUs (AMD EPYC).", "The learned potential PET-OMat, finite-difference Hessian to precondition DFT's relaxation (16 atoms): 10 s on 4 vCPUs (AMD EPYC).", "VASP, r²SCAN-L relaxation (16 atoms, 160 k-points, 4 steps): 9.8 min on 16 vCPUs (Intel Xeon).", "VASP, r²SCAN-L single point with band energies (16 atoms, 320 k-points, bands at 101 k-points): 11 min on 16 vCPUs (Intel Xeon).", "Together these used 83 vCPU-hours."]}}